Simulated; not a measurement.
{"formula": "KMnF3", "space_group": "Pm-3m", "property": "relaxed structure and ground state", "method": {"name": "vdW-DF2", "program": "VASP 6.6.1", "in_general": "The crystal is relaxed with density functional theory in VASP, a plane-wave PAW code, using vdW-DF2, a nonlocal van der Waals functional, with spin. DFT starts from a learned potential's guess (PET-MAD or PET-OMat) where that lies near the starting structure, and from the starting structure too where the guess goes far. A few collinear magnetic orders are tried wherever a moment survives, and the relaxation keeps the starting symmetry unless such an order lowers it. All this is at 0 K, for perfectly ordered crystals, without zero-point energy, spin–orbit coupling or a Hubbard U. VASP gives the energies, forces and stresses, and our own optimiser moves the atoms and the cell, with the stress corrected for the finite cutoff.", "caveats": ["This functional's exchange is a GGA's, which makes a magnetic insulator's gap far too narrow, or closes it. In our test rev-vdW-DF2 gave NiCl₂ 1.0 eV, where HSE06 gave 4.2."]}, "notes": ["This functional's exchange is a GGA's, which makes a magnetic insulator's gap far too narrow, or closes it. In our test rev-vdW-DF2 gave NiCl₂ 1.0 eV, where HSE06 gave 4.2."], "structure": {"cell": {"a": 4.274}, "sites": [["K", "1a", 0, 0, 0], ["Mn", "1b", 0.5, 0.5, 0.5], ["F", "3c", 0, 0.5, 0.5]], "relaxed_in": "vdW-DF2", "starting_structure": "a measured one from the Crystallography Open Database", "before_relaxation": {"space_group": "Pm-3m", "cell": {"a": 4.189}, "sites": [["K", "1a", 0, 0, 0], ["Mn", "1b", 0.5, 0.5, 0.5], ["F", "3c", 0, 0.5, 0.5]]}}, "values": {"volume_Å3_per_atom": 15.61, "density_g_per_cm3": 3.21, "formation_energy_eV_per_atom": -2.902, "band_gap_eV": 2.32, "least_direct_gap_eV": 2.46, "magnetic_order": "antiferromagnetic", "net_spin_moment_μB_per_formula_unit": 0.0, "largest_atomic_spin_moment_μB": 4.15}, "measured": ["Measured at 298 K: a = 4.189 Å (Ivanov et al., Acta Crystallographica B, 2004; COD 2102562). The relaxed volume is 6.2% larger."], "notes_on_the_results": {"notes": ["Relaxed KMnF₃: space group Pm-3m, 5 atoms in the primitive cell, 15.61 Å³ per atom, 3.21 g/cm³", "Neighbours: K has 12 F at 3.02 Å [KF₁₂ cuboctahedron]. Mn has 6 F at 2.14 Å [MnF₆ octahedron]. F has 2 Mn at 2.14 Å (180° apart) and 4 K at 3.02 Å. The shortest K–Mn distance is 3.70 Å.", "Formation energy: −2.902 eV per atom, from bcc K (space group Im-3m), antiferromagnetic γ-Mn (space group I4/mmm, not its usual form) and F₂ molecules.", "Magnetism: antiferromagnetic, with no net moment. Spins are opposed in all of the Mn–Mn pairs at 4.27 Å and in none at 6.04 Å. The spins form alternating (111) layers, 2.5 Å apart. The pairs that F bridges at over 140° are Mn–F–Mn at 4.27 Å (180°), all opposed. The moments within atomic spheres, whose radii are about 0.4 of each atom's shortest bond and so grow with it, are Mn ±4.15 μB.", "This is the lowest state found from four collinear starts. On the structure relaxed from parallel spins, rougher runs with fewer k-points give the states these energies in meV per Mn, by the share of Mn–Mn pairs that are opposed: this order (all at 4.27 Å), −82; 2/3 at 4.27 Å, −57; 1/3 at 4.27 Å, −30; parallel, 0. With the full k-points, and relaxed only where that promised a gain, this state lies 85 meV per Mn below parallel spins. This order promised next to none, so its structure is the one to which the parallel start relaxed.", "Band gap (vdW-DF2): 2.32 eV, indirect. The least direct gap is 2.46 eV. That is in the zone of the magnetic cell, which is twice as large as the crystal's primitive cell and folds its bands."]}, "run_times": {"this_calculation": ["VASP, vdW-DF2 single point, 9 runs (spin-polarised): from 17 s (5 atoms, 54 k-points, light settings) to 99 s (10 atoms, 5×5×5 k-mesh) on 16 vCPUs, summing to 5.8 min.", "The learned potential PET-OMat, finite-difference Hessian to precondition DFT's relaxation (5 atoms): 8 s on 4 vCPUs (AMD EPYC).", "VASP, vdW-DF2 relaxation (5 atoms, 54 k-points, spin-polarised, 3 steps): 62 s on 16 vCPUs (AMD EPYC).", "VASP, vdW-DF2 single point with band energies (10 atoms, 5×5×5 k-mesh, bands at 45 k-points, spin-polarised): 2.4 min on 16 vCPUs (AMD EPYC).", "Together these used 2.5 vCPU-hours."]}}